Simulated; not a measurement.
{"material": "amorphous Ta₀.₈Nb₀.₂O₁.₅₂N₀.₆₅ on monolayer MoS₂", "family": "amorphous insulators on monolayer channels", "design": {"channel": "MoS2", "host": "Ta", "guest": "Nb", "share": 0.2, "nitrogen": 0.3}, "what": "one periodic stack of amorphous Ta₀.₈Nb₀.₂O₁.₅₂N₀.₆₅ and monolayer MoS₂, with two interfaces", "formula": "Mo12Nb7Ta28H8N23O57S24", "method": "A stack is periodic, with one perfect trigonal prismatic sheet of 12 formula units between the two faces of a film of the insulator. The film was melted and quenched alone by the learned potential PET-MAD, with every mass set to 25 u, and four hydrogens on each face, which extra anions balance (two H₂O in an oxide). Restraints kept it within 21 Å, the anions apart, and each hydrogen on an anion near its face. That potential, with D3's dispersion, laid the sheet on the film and set the stack's height. Then r²SCAN+rVV10 relaxed its atoms for up to about eight steps at Γ, and r²SCAN at one other k-point lined up the sheet and the film's middle by the potentials at their atoms. The insulator's edges are medians over 6 cells of the glass alone, which PET-MAD quenched and r²SCAN relaxed. They are from PBE0 with 1/ε∞ of exact exchange, in one snapshot of PET-MAD's zero-point and 300 K vibrations. The sheet is cut from the 2H crystal, as r²SCAN+rVV10 relaxes that. Its edges are the free sheet's in HSE06, each moved as spin–orbit coupling moves r²SCAN's. The code is our DFT code, but for the crystal, the spin–orbit shifts and the glass's ε∞, which are VASP's.", "check_against_measurements": {"summary": "This method failed its check, against 20 barriers for holes by photoemission on MoS₂ and WS₂ of one or more layers. A change of insulator was 1.31 eV off (root mean square), where 0.5 was allowed and predicting no change gives 1.28. The values were 1.0 eV off, and the worst, one each of TiO₂ and ZnO, 2.5 eV. Three changes of channel on silica were 0.95 eV off, against 0.57. Six conduction edges by internal photoemission were from 0.4 eV too low to 1.4 eV too high. These figures are from before hydrogen was tethered to the anions in the melt. The channel's gap, which the barrier for electrons subtracts, is unchecked, as are the density, the permittivity and the bonds.", "properties": {}}, "caveats": ["The barriers rest on the dipoles of the film's faces, which the potential and the assumed amount of hydrogen set, and the standard errors leave that out. The potential feels no long-range field, and nothing keeps a film unpolarised. So a stack's barriers are for the film's middle, between faces whose own can differ by 2 eV. An insulator that is grown on a sheet may meet it quite differently, and its screening of the sheet's gap isn't included.", "A stack has a gap if r²SCAN gives it over 0.3 eV at its one k-point. The others are averaged in, and the mean is unsound if they are the majority.", "By our own rule, a cell is partly crystallised if its cations' strongest Bragg peak is over half a perfect crystal's. Glassy ones have 0.15 to 0.4 of it, and some lie between.", "The hybrid's gaps of these glasses can miss those of real films by about 2 eV either way. Silica's is 9.9 eV against a measured 8.9 (Afanas'ev and Stesmans, 2000).", "The quick quench leaves defects in some films, such as molecules of water, or silicon with under four anions."], "this_stack": {"electron_barrier_ev": 0.444, "hole_barrier_ev": 1.111, "r2scan_gap_at_one_k_point_ev": 1.957}, "mean_of_all_stacks": {"electron_barrier_ev": 0.465, "hole_barrier_ev": 1.091, "percent_with_a_gap": 100.0}, "partly_crystallised": false, "strongest_bragg_peak_of_the_cations": 0.264, "closest_pair_across_without_hydrogen": {"atoms": "S–O", "angstrom": 3.09}, "hydrogens_on_no_anion": 0, "oxygens_with_two_or_more_hydrogens": 0, "quench_ps": 13.8, "structure_from_learned_potential": {"lattice_angstrom": [[11.0, 0.0, 0.0], [-5.5, 9.526, 0.0], [0.0, 0.0, 27.173]], "sites_fractional": [["Mo", 0.158, 0.6413, 0.0468], ["S", 0.8261, 0.3097, 0.9895], ["S", 0.8251, 0.3089, 0.104], ["Mo", 0.3221, 0.9722, 0.0465], ["S", 0.9917, 0.6421, 0.9896], ["S", 0.9919, 0.6428, 0.104], ["Mo", 0.1581, 0.1423, 0.0466], ["S", 0.8253, 0.8088, 0.9894], ["S", 0.8254, 0.8097, 0.1039], ["Mo", 0.3248, 0.4754, 0.0468], ["S", 0.992, 0.1428, 0.9894], ["S", 0.9921, 0.1424, 0.104], ["Mo", 0.4916, 0.8081, 0.0466], ["S", 0.1582, 0.4752, 0.9896], ["S", 0.1584, 0.4754, 0.1041], ["Mo", 0.4912, 0.31, 0.0469], ["S", 0.1573, 0.9753, 0.9893], ["S", 0.1578, 0.9758, 0.1039], ["Mo", 0.6588, 0.6429, 0.0467], ["S", 0.3248, 0.3092, 0.9895], ["S", 0.3243, 0.3088, 0.1041], ["Mo", 0.8256, 0.9754, 0.0465], ["S", 0.4917, 0.6417, 0.9896], ["S", 0.4916, 0.6424, 0.104], ["Mo", 0.6603, 0.1417, 0.0464], ["S", 0.3243, 0.8071, 0.9894], ["S", 0.3248, 0.808, 0.1039], ["Mo", 0.8255, 0.4757, 0.0468], ["S", 0.4903, 0.1414, 0.9911], ["S", 0.4914, 0.1399, 0.1024], ["Mo", 0.9912, 0.8088, 0.0467], ["S", 0.6588, 0.476, 0.9897], ["S", 0.6586, 0.4762, 0.1038], ["Mo", 0.9919, 0.3088, 0.0469], ["S", 0.6585, 0.9746, 0.9892], ["S", 0.6587, 0.9751, 0.1037], ["O", 0.2048, 0.2054, 0.7468], ["N", 0.0374, 0.8682, 0.6629], ["N", 0.3198, 0.4283, 0.3393], ["Ta", 0.9666, 0.4745, 0.3888], ["O", 0.671, 0.778, 0.5669], ["N", 0.8725, 0.4001, 0.4559], ["O", 0.5775, 0.3341, 0.7979], ["Nb", 0.6668, 0.6099, 0.5526], ["N", 0.0539, 0.6264, 0.5265], ["O", 0.7166, 0.7824, 0.8386], ["N", 0.3256, 0.4779, 0.7089], ["Ta", 0.8041, 0.5279, 0.2861], ["O", 0.8382, 0.6626, 0.7729], ["N", 0.1672, 0.6224, 0.3793], ["O", 0.8859, 0.2731, 0.6715], ["N", 0.9011, 0.3411, 0.5741], ["Nb", 0.6975, 0.2748, 0.5525], ["Ta", 0.8981, 0.5845, 0.4862], ["O", 0.6241, 0.8564, 0.4793], ["Ta", 0.9434, 0.4158, 0.715], ["O", 0.3342, 0.2158, 0.58], ["O", 0.7241, 0.4495, 0.5283], ["O", 0.3171, 0.1413, 0.671], ["O", 0.5827, 0.3817, 0.693], ["Ta", 0.8768, 0.7399, 0.3801], ["O", 0.4503, 0.69, 0.6523], ["O", 0.264, 0.9361, 0.5785], ["N", 0.5912, 0.465, 0.3125], ["N", 0.2612, 0.8934, 0.483], ["N", 0.2198, 0.968, 0.3803], ["Ta", 0.6484, 0.9382, 0.5469], ["O", 0.1408, 0.3765, 0.6116], ["Nb", 0.5869, 0.2542, 0.3404], ["Nb", 0.3192, 0.0888, 0.5305], ["O", 0.5268, 0.0554, 0.3143], ["Ta", 0.2274, 0.3907, 0.7725], ["O", 0.6626, 0.3007, 0.2764], ["O", 0.4841, 0.2232, 0.1977], ["O", 0.4467, 0.6206, 0.4033], ["N", 0.2335, 0.6311, 0.5884], ["Ta", 0.4769, 0.3316, 0.2515], ["O", 0.1484, 0.2001, 0.4158], ["O", 0.6894, 0.6279, 0.3983], ["Ta", 0.1814, 0.3364, 0.276], ["N", 0.9011, 0.1201, 0.4501], ["O", 0.8093, 0.6913, 0.4997], ["O", 0.5659, 0.5459, 0.7606], ["Ta", 0.9618, 0.1131, 0.3737], ["O", 0.0121, 0.9572, 0.8457], ["Ta", 0.9424, 0.1947, 0.6114], ["N", 0.1006, 0.159, 0.3229], ["O", 0.529, 0.7827, 0.7543], ["Ta", 0.476, 0.2897, 0.6335], ["O", 0.6435, 0.151, 0.3963], ["Ta", 0.643, 0.9086, 0.811], ["O", 0.1742, 0.095, 0.4965], ["Ta", 0.5627, 0.944, 0.3532], ["O", 0.5484, 0.4726, 0.601], ["O", 0.761, 0.0116, 0.3535], ["N", 0.1877, 0.52, 0.2819], ["O", 0.7555, 0.0442, 0.6034], ["Ta", 0.2255, 0.8245, 0.4153], ["O", 0.4231, 0.8713, 0.4037], ["O", 0.7597, 0.0413, 0.8595], ["Ta", 0.8711, 0.8381, 0.7984], ["O", 0.5864, 0.1865, 0.8868], ["N", 0.8868, 0.7132, 0.313], ["Nb", 0.3, 0.5977, 0.3366], ["N", 0.3261, 0.357, 0.2338], ["O", 0.8056, 0.3796, 0.7621], ["O", 0.9578, 0.2975, 0.3768], ["Ta", 0.256, 0.5478, 0.6507], ["Ta", 0.5195, 0.1551, 0.8231], ["O", 0.21, 0.2735, 0.8321], ["Ta", 0.0764, 0.1938, 0.4839], ["N", 0.3254, 0.0691, 0.8233], ["O", 0.1231, 0.5651, 0.6888], ["Nb", 0.5031, 0.4759, 0.3699], ["O", 0.9304, 0.928, 0.3909], ["O", 0.5002, 0.1889, 0.5109], ["N", 0.807, 0.4409, 0.3519], ["O", 0.061, 0.9556, 0.7558], ["O", 0.5825, 0.0429, 0.7925], ["Ta", 0.1272, 0.0516, 0.6902], ["O", 0.0125, 0.2547, 0.2376], ["O", 0.478, 0.7922, 0.852], ["Ta", 0.2649, 0.1551, 0.3607], ["Ta", 0.0892, 0.4741, 0.5509], ["O", 0.8654, 0.5429, 0.6915], ["N", 0.9891, 0.6792, 0.423], ["Nb", 0.2597, 0.79, 0.5418], ["N", 0.5931, 0.2248, 0.6098], ["O", 0.143, 0.3852, 0.5004], ["O", 0.8331, 0.6582, 0.5951], ["O", 0.5103, 0.5566, 0.5047], ["O", 0.6781, 0.5122, 0.2257], ["N", 0.4589, 0.2931, 0.3923], ["O", 0.0507, 0.3662, 0.7589], ["O", 0.9953, 0.1436, 0.5512], ["O", 0.4681, 0.8771, 0.5603], ["O", 0.027, 0.1263, 0.6589], ["O", 0.3148, 0.6749, 0.4909], ["Ta", 0.1742, 0.0961, 0.8098], ["N", 0.6971, 0.1212, 0.5114], ["Ta", 0.5212, 0.6482, 0.7129], ["O", 0.9536, 0.5245, 0.2542], ["Ta", 0.6896, 0.4725, 0.7498], ["O", 0.7093, 0.7074, 0.6839], ["Ta", 0.4716, 0.677, 0.4681], ["Ta", 0.777, 0.1962, 0.448], ["O", 0.4743, 0.7735, 0.3184], ["N", 0.3885, 0.1908, 0.3045], ["O", 0.8052, 0.9442, 0.7662], ["Ta", 0.8683, 0.7015, 0.6605], ["O", 0.3074, 0.5509, 0.8101], ["H", 0.0465, 0.5307, 0.2598], ["H", 0.7062, 0.5061, 0.1925], ["H", 0.94, 0.2799, 0.2372], ["H", 0.5467, 0.1865, 0.2017], ["H", 0.8248, 0.0339, 0.8811], ["H", 0.5502, 0.167, 0.9203], ["H", 0.4925, 0.7739, 0.8854], ["H", 0.3717, 0.6411, 0.8267]]}, "structure_after_r2scan": {"lattice_angstrom": [[11.0, 0.0, 0.0], [-5.5, 9.526, 0.0], [0.0, 0.0, 27.173]], "sites_fractional": [["Mo", 0.155, 0.5734, 0.0482], ["S", 0.8222, 0.2407, 0.9906], ["S", 0.8219, 0.2406, 0.1057], ["Mo", 0.3207, 0.906, 0.0481], ["S", 0.9885, 0.5737, 0.9907], ["S", 0.9884, 0.5737, 0.1057], ["Mo", 0.1553, 0.0739, 0.048], ["S", 0.8219, 0.7406, 0.9906], ["S", 0.822, 0.7409, 0.1056], ["Mo", 0.3216, 0.407, 0.048], ["S", 0.9885, 0.0742, 0.9905], ["S", 0.9887, 0.0739, 0.1056], ["Mo", 0.4883, 0.7405, 0.0482], ["S", 0.1549, 0.407, 0.9906], ["S", 0.1553, 0.4069, 0.1058], ["Mo", 0.4881, 0.241, 0.0484], ["S", 0.1547, 0.9067, 0.9905], ["S", 0.1549, 0.9071, 0.1057], ["Mo", 0.6553, 0.5745, 0.0481], ["S", 0.322, 0.2406, 0.9905], ["S", 0.3211, 0.2405, 0.1055], ["Mo", 0.8219, 0.9073, 0.048], ["S", 0.4884, 0.574, 0.9906], ["S", 0.4882, 0.5737, 0.1057], ["Mo", 0.6559, 0.0738, 0.048], ["S", 0.3213, 0.7398, 0.9907], ["S", 0.3215, 0.7401, 0.1057], ["Mo", 0.8221, 0.4072, 0.0481], ["S", 0.4879, 0.0733, 0.9915], ["S", 0.4883, 0.0731, 0.1052], ["Mo", 0.9884, 0.7404, 0.0481], ["S", 0.6553, 0.4078, 0.9909], ["S", 0.6559, 0.408, 0.1054], ["Mo", 0.9886, 0.2406, 0.0482], ["S", 0.6551, 0.9069, 0.9904], ["S", 0.6554, 0.9072, 0.1055], ["O", 0.2109, 0.2347, 0.7473], ["N", 0.0417, 0.8966, 0.6635], ["N", 0.3183, 0.4419, 0.3404], ["Ta", 0.9669, 0.489, 0.3885], ["O", 0.6832, 0.8081, 0.566], ["N", 0.8748, 0.4159, 0.4559], ["O", 0.5771, 0.3593, 0.796], ["Nb", 0.6757, 0.6384, 0.5505], ["N", 0.0563, 0.6487, 0.5255], ["O", 0.7156, 0.8104, 0.8362], ["N", 0.3245, 0.5029, 0.7096], ["Ta", 0.8003, 0.539, 0.2856], ["O", 0.8394, 0.6895, 0.7706], ["N", 0.1684, 0.6362, 0.3803], ["O", 0.8882, 0.2998, 0.671], ["N", 0.9059, 0.3647, 0.5722], ["Nb", 0.6993, 0.2984, 0.5515], ["Ta", 0.9013, 0.6023, 0.4849], ["O", 0.6238, 0.8813, 0.4787], ["Ta", 0.9466, 0.4426, 0.7149], ["O", 0.3395, 0.244, 0.5774], ["O", 0.7278, 0.4745, 0.5277], ["O", 0.3191, 0.1717, 0.6694], ["O", 0.5849, 0.411, 0.691], ["Ta", 0.8741, 0.7501, 0.379], ["O", 0.4517, 0.703, 0.6496], ["O", 0.2744, 0.9654, 0.5789], ["N", 0.5861, 0.469, 0.3117], ["N", 0.2663, 0.9148, 0.4838], ["N", 0.2237, 0.9808, 0.3806], ["Ta", 0.6533, 0.9628, 0.5465], ["O", 0.1445, 0.3981, 0.6092], ["Nb", 0.5858, 0.2668, 0.3395], ["Nb", 0.3264, 0.1126, 0.5294], ["O", 0.5205, 0.0681, 0.316], ["Ta", 0.2276, 0.4163, 0.7735], ["O", 0.6663, 0.3095, 0.277], ["O", 0.4814, 0.2285, 0.1988], ["O", 0.4479, 0.6349, 0.4033], ["N", 0.2292, 0.6539, 0.5896], ["Ta", 0.4718, 0.3406, 0.2509], ["O", 0.1446, 0.2099, 0.4161], ["O", 0.6885, 0.637, 0.3986], ["Ta", 0.1822, 0.3491, 0.2774], ["N", 0.9002, 0.1339, 0.4508], ["O", 0.8155, 0.7141, 0.4975], ["O", 0.565, 0.5715, 0.7611], ["Ta", 0.962, 0.1257, 0.3752], ["O", 0.0115, 0.9807, 0.8451], ["Ta", 0.94, 0.2183, 0.6113], ["N", 0.0996, 0.1709, 0.3237], ["O", 0.5322, 0.8108, 0.7511], ["Ta", 0.4784, 0.3162, 0.6308], ["O", 0.6373, 0.1665, 0.3971], ["Ta", 0.6453, 0.939, 0.8074], ["O", 0.1751, 0.1115, 0.4971], ["Ta", 0.5603, 0.9599, 0.3556], ["O", 0.5548, 0.4991, 0.5985], ["O", 0.7566, 0.027, 0.3571], ["N", 0.19, 0.5333, 0.2826], ["O", 0.7528, 0.0705, 0.6045], ["Ta", 0.2253, 0.8386, 0.4166], ["O", 0.4237, 0.8788, 0.4077], ["O", 0.7673, 0.0777, 0.8538], ["Ta", 0.8717, 0.8643, 0.7971], ["O", 0.583, 0.2126, 0.8879], ["N", 0.8819, 0.7241, 0.3117], ["Nb", 0.3011, 0.6146, 0.3368], ["N", 0.3226, 0.3674, 0.2332], ["O", 0.8084, 0.4102, 0.7618], ["O", 0.9525, 0.309, 0.3773], ["Ta", 0.2552, 0.5664, 0.6496], ["Ta", 0.5203, 0.183, 0.8234], ["O", 0.2054, 0.2977, 0.8329], ["Ta", 0.0746, 0.2078, 0.4858], ["N", 0.3258, 0.0946, 0.8234], ["O", 0.1247, 0.589, 0.6882], ["Nb", 0.5013, 0.4881, 0.3701], ["O", 0.9254, 0.9376, 0.3893], ["O", 0.5074, 0.2131, 0.5088], ["N", 0.8061, 0.4565, 0.3521], ["O", 0.0622, 0.9851, 0.7555], ["O", 0.5764, 0.0666, 0.7914], ["Ta", 0.1303, 0.0805, 0.6898], ["O", 0.01, 0.2714, 0.2409], ["O", 0.4858, 0.8211, 0.8508], ["Ta", 0.2644, 0.1683, 0.3606], ["Ta", 0.0945, 0.4977, 0.549], ["O", 0.8682, 0.5686, 0.69], ["N", 0.9919, 0.6956, 0.4219], ["Nb", 0.2633, 0.8148, 0.5433], ["N", 0.5945, 0.2472, 0.6088], ["O", 0.1459, 0.3998, 0.4999], ["O", 0.8403, 0.6891, 0.5942], ["O", 0.5178, 0.5902, 0.5039], ["O", 0.6726, 0.5156, 0.2247], ["N", 0.4552, 0.3057, 0.3931], ["O", 0.0509, 0.391, 0.7598], ["O", 0.9885, 0.1564, 0.5517], ["O", 0.4719, 0.8981, 0.5598], ["O", 0.027, 0.152, 0.6588], ["O", 0.3092, 0.6879, 0.493], ["Ta", 0.1741, 0.1222, 0.81], ["N", 0.7009, 0.1448, 0.5112], ["Ta", 0.5225, 0.6712, 0.7117], ["O", 0.9486, 0.532, 0.2542], ["Ta", 0.6897, 0.4987, 0.7481], ["O", 0.7115, 0.7297, 0.6837], ["Ta", 0.4699, 0.7027, 0.4668], ["Ta", 0.7776, 0.2115, 0.447], ["O", 0.4746, 0.7919, 0.3193], ["N", 0.3845, 0.2004, 0.3044], ["O", 0.8077, 0.9713, 0.7641], ["Ta", 0.8723, 0.7279, 0.6598], ["O", 0.3092, 0.5791, 0.8096], ["H", 0.0436, 0.5437, 0.2591], ["H", 0.7004, 0.4998, 0.1925], ["H", 0.9417, 0.3018, 0.2391], ["H", 0.546, 0.1943, 0.2035], ["H", 0.8424, 0.0815, 0.8731], ["H", 0.5466, 0.1624, 0.9188], ["H", 0.5097, 0.7873, 0.8799], ["H", 0.3751, 0.6703, 0.8254]]}, "definitions": "The barrier for holes is the channel's valence edge less the insulator's, and that for electrons is the insulator's conduction edge less the channel's. By our own rule, the glass's valence edge passes over one filled level for every 20 anions, which in oxides usually puts it 0.2 to 0.7 eV under the highest, and with nitrogen can put it further. Its conduction edge passes over up to as many empty levels that are spread over fewer than ten atoms.", "run_times": ["r²SCAN and HSE06 on the channel in our DFT code, 2 runs (3 to 12 atoms): 8 to 30 s each on 16 vCPUs (AMD EPYC, Intel Xeon).", "melt, quench and vibrations of the glass with PET-MAD, 6 runs (95 atoms): 1,629 to 1,989 s each on 4 vCPUs (AMD EPYC).", "r²SCAN relaxation of the glass in our DFT code, 6 runs (95 atoms): 158 to 408 s each on 16 vCPUs (AMD EPYC, Intel Xeon).", "levels of the glass in our DFT code, once with HSE06 and twice with dielectric-dependent PBE0, 6 runs (95 atoms): 181 to 330 s each on 16 vCPUs (AMD EPYC, Intel Xeon).", "melt and quench of the film with PET-MAD, 16 runs (123 atoms): 749 to 2,502 s each on 4 vCPUs (AMD EPYC, Intel Xeon).", "relaxation of the sheet on the film with PET-MAD and D3, 16 runs (159 atoms): 162 to 1,075 s each on 4 vCPUs (AMD EPYC, Intel Xeon).", "r²SCAN+rVV10 relaxation of the stack in our DFT code, 16 runs (159 atoms): 79 to 148 s each on 16 vCPUs (AMD EPYC, Intel Xeon)."]}